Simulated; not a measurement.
{"formula": "AgCu3O2", "space_group": "R-3m", "property": "point defect", "of": {"defect": "Cr on Cu's site"}, "method": {"name": "r²SCAN supercell at one k-point, searched from several starting structures in PBEsol, corrected for its size, and set against HSE06's band edges", "program": "VASP 6.6.1, with our DFT code for the band edges and the permittivity, and pydefect 0.10.1 for the correction", "known_error": "Twenty-nine levels of Ti to Cu, nearly all in tetrahedral semiconductors, were 0.2 eV from measured ones on average, but both in gaps of over 3.5 eV were 0.8 too high; formation energies were 0.5 eV off for Schottky and Frenkel pairs, nearly all in halides, and a like calculation of neutral oxygen vacancies was 0.8 eV off."}, "notes": ["Charges from +3 to −1 were calculated, in a supercell of 54 atoms whose images lie 9.8 Å apart. There, at one mean-value k-point, away from Γ, VASP relaxed 23 defect structures with PBEsol, and then, with r²SCAN, the best at each charge that the defect held. A relaxation stops, often at its first step in the second functional, once it is predicted to gain under 4 meV more in the first or 8 meV in the second, and that gain is counted. One that runs out of steps may have up to 50 meV left. The size correction (after Kumagai and Oba) uses a static permittivity of 7.6 to 10.5 by axis.", "Only the nearest neighbours are listed, so longer bonds may be left out.", "The remaining notes are on the crystal's structure and ground state.", "r²SCAN binds monovalent Cu in oxides too weakly against divalent Cu and the metal, by about 0.1 eV for each Cu atom in our test against measurement. So it makes Cu₂O unstable against CuO and Cu, though the real one is stable.", "r²SCAN puts Cu's and Ag's filled d levels too high, so such a compound's gap is typically 0.8 to 1.5 eV too narrow, and can close."], "caution": "Some of these results are doubtful; see the notes after them.", "values": {"stable_charges": null, "transition_levels": null, "formation_energy_with_fermi_level_at_valence_band_top_eV": null, "formation_energy_with_fermi_level_in_mid_gap_eV": null}, "structure": {"cell": {"a": 5.671, "c": 9.123}, "sites": [["Ag", "3a", 0, 0, 0], ["Cu", "9e", 0.5, 0, 0], ["O", "6c", 0, 0, 0.2457]], "relaxed_in": "r²SCAN", "starting_structure": "a calculated one from the Open Quantum Materials Database"}, "ground_state": {"method": "r²SCAN", "program": "our DFT code", "energy_above_hull_meV_per_atom": 77, "magnetic_order": "none"}, "notes_on_the_results": {"notes": ["The band edges are HSE06's, by our DFT code, 1.9 eV apart. Aligned by the mean electrostatic potential, HSE06's valence-band top lies 0.75 eV below r²SCAN's, and its conduction-band bottom 0.30 eV above r²SCAN's, whose gap is 0.91 eV with the supercell's settings. Unless it is said below, a deep level stays put while those edges move, so its depth changes by that edge's shift.", "The defect's levels aren't settled, since at a charge of −1 the whole cell rearranged. Started from the same rearrangement, the perfect supercell gains nothing that matters in PBEsol, so the rearrangement is the defect's own, and reaches too far for this cell.", "The study goes on without counting those runs of the defect, so none of the numbers below is settled. That leaves no calculated state at a charge of −1, though one there may be stable. It may lie far lower, so any formation energy below may be far too high, and any charge beyond those that were calculated is a guess. As the Fermi level rises through the gap, the defect's charge goes from +1 to 0. (+1/0) lies 0.99 eV above the valence-band top and 0.96 eV below the conduction-band bottom.", "At a charge of +1, with four unpaired electrons and 85% of the atoms' spin on one Cr, it has 2 O at 1.85 Å, where Cu had 2 O at 1.82 Å, and lies 0.7 Å off the site. At a charge of 0, with five unpaired electrons and 85% of the atoms' spin on one Cr, it has 2 O at 1.95 Å, where Cu had 2 O at 1.82 Å.", "Formation energy, not settled: 3.70 eV with the Fermi level in mid-gap (2.73 eV at the valence-band top and 3.71 eV at the conduction-band bottom), under the conditions of growth that favour the defect most, with chemical potentials, counted from the elements at 0 K, of −3.96 eV for Cr and 0.00 eV for Cu, in equilibrium with solid CuO from the Materials Project and solid CuCrO₂ from the Materials Project. These energies put the crystal 77 meV per atom above its competing phases of other formulas, so it is taken as level with them, which narrows the chemical potentials' range or fixes them.", "At a charge of 0 the defect can capture a hole from the valence-band top, which frees 0.99 eV. Its luminescence isn't settled, since its levels aren't, so these numbers are only for information. The atoms then move, by 4.8 amu^½ Å in mass-weighted distance, and give 0.15 eV to phonons, so the emission peaks at 0.84 eV. Of that relaxation, 0.04 eV is the correction for the cell's size, mostly for the ions' polarisation beyond it. The motion and its forces are only those within the cell. By the forces that set off that motion, the phonons' mean energy is 31 meV, and so the Huang–Rhys factor is 4.9. That makes the band 0.16 eV wide at half its height in the cold, and 0.22 eV at 300 K. The two states' parabolas cross 1.2 eV up, which is the classical barrier to capture without light. Any error in HSE06's gap passes into these energies.", "At a charge of −1 at least one starting structure didn't settle, or rearranged the whole cell, and is left out. Where Cr has a partly filled d or f shell, its levels are less sure, since r²SCAN misplaces such a shell.", "These further numbers aren't settled. A state at a charge of −1 isn't counted, since the whole cell rearranged. If it is counted, then by r²SCAN's own states, at +3, +2, +1, 0 and −1, the uncounted state at a charge of −1 misses being stable by 1.26 eV.", "The remaining notes are on the crystal's structure and ground state.", "The crystal's relaxation moved far from the starting structure."]}, "run_times": {"this_property": ["Our DFT code, r²SCAN single point (6 atoms, 5×5×5 k-mesh): 5 s on 4 vCPUs (Intel Xeon).", "Our DFT code, HSE06 single point with band energies (6 atoms, 175 k-points, bands at 4 k-points): 43 s on 16 vCPUs (AMD EPYC).", "Our DFT code, r²SCAN single point with band energies (6 atoms, 200 k-points, bands at 4 k-points): 5 s on 4 vCPUs (Intel Xeon).", "Our DFT code, r²SCAN DFPT Γ-point phonons, permittivity and Born charges with their ground state (6 atoms, 7×7×7 k-mesh, further k-points of its own for the field's response): 22 s on 16 vCPUs (AMD EPYC).", "pydefect, finite-size charge corrections, 26 runs: 1 to 3 s each on 4 vCPUs (AMD EPYC), summing to 65 s.", "Its runs, timed or not, include those on the perfect crystal, and any on an element, but not those behind its hull of competing phases."]}}